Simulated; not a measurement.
{"formula": "Y5Zr3N8", "space_group": "R-3m", "property": "surface energy and work function", "of": {"face": "(1 0 -1 1)", "terminations": ["half a plane of Y2Zr2, with 4 N at 1.34 Å beneath it as cut", "half a plane of Y2Zr2, with 4 N at 1.34 Å beneath it as cut"]}, "method": {"name": "r²SCAN on a slab", "program": "dft", "known_error": "In our r²SCAN tests, work functions were 0.2 eV too low on average and up to 0.7 (37 faces of 16 crystals), and five elements' mean surface energies within 21% of measurement; compounds' are untested."}, "notes": ["The surface stress is rough: in our test on one face of a metal, it went from 0.8 to 1.9 N/m with the mesh and the thickness.", "The cut leaves half of one plane on each side, and a face that ends in a whole plane can have very different values.", "The slab's two sides end in the same planes, but their atoms may lie differently, so its energy and stress are their means, and any pair of numbers has one for each.", "The slab is bare and stoichiometric. A learned potential (PET-OMat) chose its cut and starting positions, from which r²SCAN relaxed it, with its middle held. A reconstruction may have been missed, and no other thickness was tried."], "structure": {"cell": {"a": 6.719, "c": 16.553}, "sites": [["Y", "3a", 0, 0, 0], ["Y", "3b", 0, 0, 0.5], ["Y", "9d", 0.5, 0, 0.5], ["Zr", "9e", 0.5, 0, 0], ["N", "6c", 0, 0, 0.2561], ["N", "18h", 0.1618, 0.8382, 0.5882]], "relaxed_in": "r²SCAN", "starting_structure": "a calculated one from the Alexandria database", "slab": {"atoms": 32, "thickness_A": 11.0, "surface_cell": {"a": 6.72, "b": 6.74, "gamma": 119.9}}}, "values": {"mean_surface_energy_J_per_m2": 2.69, "work_function_eV": [3.59, 3.56], "mean_tensile_surface_stress_averaged_over_directions_N_per_m": -0.8, "outer_atoms_move_out_from_slab_middle_A": [{"Zr": -0.34, "Y": -0.1}, {"Zr": -0.33, "Y": -0.12}]}, "ground_state": {"method": "r²SCAN", "program": "dft", "energy_above_hull_meV_per_atom": 4, "magnetic_order": "none"}, "notes_on_the_results": {"notes": ["The cut breaks 22.9 Y–Zr (3.36 to 3.37 Å), 17.8 Y–Y (3.36 to 3.37 Å), 15.3 Y–N (2.38 to 2.45 Å), 15.3 Zr–N (2.31 to 2.32 Å) and 10.2 Zr–Zr (3.36 Å) bonds per nm², for the two new faces together."]}, "run_times": {"this_property": ["The learned potential PET-OMat, first guess at the structure, which DFT may not use (16 atoms): 12 s on 4 vCPUs (AMD EPYC).", "The learned potential PET-OMat, screening and relaxations of candidate slabs, 3 runs (at most 112 atoms): from 30 s (1 face) to 2.8 min (13 faces) on 16 vCPUs, summing to 3.9 min.", "r²SCAN relaxation in a fixed cell (48 atoms, 36 k-points, cell with vacuum, 7 steps): 76 s on 16 vCPUs (AMD EPYC).", "r²SCAN single point (48 atoms, 81 k-points, cell with vacuum): 5 s on one H100 GPU.", "r²SCAN single point (16 atoms, 1,134 k-points): 96 s on 4 vCPUs (AMD EPYC 9R45).", "r²SCAN relaxation in a fixed cell, 2 runs (32 atoms, 36 k-points, cell with vacuum): 43 s (5 steps) and 78 s (6 steps) on 16 vCPUs (AMD EPYC).", "r²SCAN single point, 4 runs: from 26 s (16 atoms, 972 k-points) to 84 s (32 atoms, 81 k-points, cell with vacuum) on 16 vCPUs (AMD EPYC), summing to 3.4 min.", "Together these used 2.9 vCPU-hours and 5 s of an H100.", "These runs were for 3 cuts of its faces together."]}}